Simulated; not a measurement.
{"formula": "Fe7Co", "space_group": "Im-3m", "property": "Bader charges", "method": {"name": "r²SCAN, with Bader's analysis of the density", "program": "our DFT code", "known_error": "In our tests on over 100 crystals, our DFT code's and VASP's mean charges of an element differed by 0.01 e in the median, and by about 0.3 e at most, in perchlorates, where our DFT code's match a calculation with all the electrons."}, "notes": ["Sites are numbered by element in the order of the structure's list, and are given only where an element's atoms differ by 0.05 e or more.", "A Bader charge is not an oxidation state: in a salt it's usually smaller, and in an alloy it also counts how the atoms share the space.", "Our own script averages the atoms' charges, and gives any maximum of the density on a bond between two like atoms of a non-metal or metalloid to those atoms.", "Electrons between the atoms, as in an electride, count as an atom's unless the density has a maximum there.", "The remaining notes are on the crystal's structure and ground state.", "r²SCAN puts the magnetic metals Cr, Fe and Co too low in energy beside many of their compounds, so one that has been made can seem unstable, most of all where that element is among its competing phases.", "r²SCAN can give a metal moments that are too large, or that the real one lacks, and can choose the wrong order."], "structure": {"cell": {"a": 5.694}, "sites": [["Fe", "6b", 0, 0.5, 0.5], ["Fe", "8c", 0.25, 0.25, 0.25], ["Co", "2a", 0, 0, 0]], "relaxed_in": "r²SCAN", "starting_structure": "a calculated one from the Materials Project"}, "values": {"mean_charges_e": {"Fe": 0.04, "Co": -0.26}, "charges_of_unlike_sites_e": {"Fe1": 0.0, "Fe2": 0.07}, "mean_basin_volumes_Å3": {"Fe": 11.5, "Co": 12.0}}, "ground_state": {"method": "r²SCAN", "program": "our DFT code", "energy_above_hull_meV_per_atom": 8, "magnetic_order": "ferromagnetic"}, "run_times": {"this_property": ["Our DFT code, r²SCAN single point with Bader charges (8 atoms, 10×10×10 k-mesh, spin-polarised): 40 s on 4 vCPUs (AMD EPYC)."]}}